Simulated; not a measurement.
{"formula": "CaMgTi2O6", "space_group": "R3", "property": "second-order optical susceptibility", "method": {"name": "r²SCAN perturbation theory to third order, for the electrons at low frequency with the ions held", "program": "The DFT code, with our own scripts for the figures over directions", "known_error": "In our tests on 17 crystals with gaps over 1.5 eV in r²SCAN, a main entry was typically 15% from the one measured with infrared light and at worst 3 times it, in NaNO₂, and small entries were far rougher."}, "notes": ["The response has local fields but no excitons, and keeps r²SCAN's own gap, which is about 4.1 eV on its k-mesh, though a mesh can miss the band edges.", "d is half of χ⁽²⁾, in Voigt's notation with x along a and z along c. Symmetry, and Kleinman's at low frequency, gives the entries that aren't listed, and all change sign in the inverted crystal.", "A powder's d is Kurtz and Perry's root mean square over orientations, which ignores phase matching. The largest d is a size, without its sign.", "Miller's ratio is the powder's d over the cube of the mean linear susceptibility.", "The remaining notes are on the crystal's structure and ground state.", "In a wide-gap oxide of Ti, V, Nb, Ta, Mo or W, the gap in r²SCAN is typically 0 to 15% below the measured edge of absorption, by our tests."], "values": {"powder_d_pm_per_V": 1.5, "largest_d_with_pump_and_harmonic_polarised_alike_pm_per_V": 2.79, "light_polarised_for_that_d": "along c", "d_pm_per_V": {"d33": -2.79, "d11": -1.09, "d22": -0.65, "d31": -0.09}, "refractive_indices_for_light_polarised": {"across c": 2.184, "along c": 1.925}, "miller_ratio_pm_per_V": 0.038}, "structure": {"cell": {"a": 5.182, "c": 14.279}, "sites": [["Ca", "3a", 0, 0, 0], ["Mg", "3a", 0, 0, 0.2767], ["Ti", "3a", 0, 0, 0.487], ["Ti", "3a", 0, 0, 0.7812], ["O", "9b", 0.0156, 0.4181, 0.0527], ["O", "9b", 0.0248, 0.6805, 0.5417]], "relaxed_in": "r²SCAN", "starting_structure": "a calculated one, made by putting other elements into a structure from the Materials Project or the Crystallography Open Database and relaxing it with the learned potential PET-OMat"}, "ground_state": {"method": "r²SCAN", "program": "dft", "energy_above_hull_meV_per_atom": 33, "magnetic_order": "none"}, "run_times": {"this_property": ["r²SCAN DFPT Raman tensors and χ⁽²⁾ with their ground state (10 atoms, 3×3×3 k-mesh, 4×4×4 k-mesh for the density and further k-points of its own for the field's response): 24 s on 16 vCPUs (AMD EPYC)."]}}